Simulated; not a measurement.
{"formula": "Nb6MnSn", "space_group": "Pm-3", "property": "relaxed structure and formation energy", "method": {"name": "r²SCAN", "program": "dft", "known_error": "On magnetic metals in our tests, it missed measured formation enthalpies by 0.08 eV per atom and volumes by 2% on average. Its competing phases and elements may have used any of our builds. Put on one zero, their energies agreed within 0.13 meV per atom in nine of ten, but about one magnetic run in fifty ended in another state."}, "notes": ["A learned potential took the relaxation's first steps, and DFT finished it. No distortion of lower symmetry was looked for, except any that an order of spins or orbitals brings, so the crystal may be unstable against one.", "The values with spin–orbit coupling rest on a further run, with no atom moved and the spins started along c. All the others leave it out.", "The hull is built from a list of measured and predicted phases of these elements, in the same method. Most of those were relaxed by a learned potential and then loosely by DFT, which in a few left the potential's cell as it was.", "In our tests the cohesive energies of 22 transition metals missed by 0.4 eV per atom on average, and a compound carries its elements' errors in proportion.", "The states at the Fermi level are averaged over about 0.1 eV.", "Our list of phases has no other structure of this formula, so none was compared.", "r²SCAN puts grey tin, the reference for Sn, about 0.1 eV per atom too far below white tin, the metal (against the real difference in Mehl et al., arXiv:2010.07168). So a metal's formation energy can be about 0.1 eV too high for each Sn atom, as our fit to measured intermetallics also finds, with a wide scatter. That changes its energy above the hull only where elemental Sn is a competing phase.", "r²SCAN can give a metal moments that are too large, or that the real one lacks, and can choose the wrong order."], "values": {"formation_energy_eV_per_atom": -0.107, "energy_above_hull_meV_per_atom": 14, "cohesive_energy_eV_per_atom": 5.74, "band_gap_eV": 0.0, "states_at_fermi_level_per_eV_per_atom": 0.9, "unenhanced_sommerfeld_coefficient_mJ_per_K2_per_mol_of_atoms": 2.11, "density_g_per_cm3": 8.45, "volume_Å3_per_atom": 17.95, "magnetic_order": "ferromagnetic", "kind_of_order_is_decided_in_this_method": true, "net_moment_μB_per_formula_unit": 1.1, "formation_energy_with_spin_orbit_eV_per_atom": -0.107, "band_gap_with_spin_orbit_eV": 0.0, "states_at_fermi_level_with_spin_orbit_per_eV_per_atom": 0.92, "dimensions_of_bonding": 3, "is_polar": false, "nearest_neighbours_Å": {"Nb–Nb": 2.53, "Nb–Mn": 2.91, "Nb–Sn": 2.95}, "neighbours": {"Nb": "10 Nb (1 at 2.53, 1 at 2.70 and 8 at 3.21 Å), 2 Mn at 2.91 Å and 2 Sn at 2.95 Å", "Mn": "12 Nb at 2.91 Å [distorted icosahedron]", "Sn": "12 Nb at 2.95 Å [icosahedron]"}, "lowest_mixture_of_other_formulas": [{"formula": "Nb3Sn", "space_group": "Pm-3n", "share_of_atoms": 0.5, "formation_energy_eV_per_atom": -0.226, "structure_is_from": "the Materials Project"}, {"formula": "Nb", "share_of_atoms": 0.312}, {"formula": "NbMn2", "space_group": "Ama2", "share_of_atoms": 0.188, "formation_energy_eV_per_atom": -0.037}], "energy_above_that_mixture_meV_per_atom": 14}, "structure": {"cell": {"a": 5.237}, "sites": [["Nb", "6f", 0.2418, 0, 0.5], ["Mn", "1a", 0, 0, 0], ["Sn", "1b", 0.5, 0.5, 0.5]], "relaxed_in": "r²SCAN", "before_relaxation": {"source": "a calculated one from the Alexandria database", "space_group": "Pm-3", "cell": {"a": 5.235}, "sites": [["Nb", "6f", 0.2414, 0, 0.5], ["Mn", "1a", 0, 0, 0], ["Sn", "1b", 0.5, 0.5, 0.5]]}}, "notes_on_the_results": {"notes": ["The formation energy is relative to bcc Nb, antiferromagnetic δ-Mn (lower in r²SCAN than its usual form) and grey Sn."]}, "run_times": {"relaxation_and_ground_state": ["The learned potential PET-OMat, first guess at the structure, which DFT may not use (8 atoms): 9 s on 4 vCPUs (AMD EPYC).", "r²SCAN single point, 4 runs (8 atoms, spin-polarised): from 8 s (54 k-points) to 16 s (686 k-points) on 4 vCPUs (AMD EPYC), summing to 53 s.", "r²SCAN single point, 6 runs (spin-polarised): from 9 s (16 atoms, 6×6×6 k-mesh, light settings) to 74 s (32 atoms, 160 k-points) on 16 vCPUs (AMD EPYC), summing to 3.3 min.", "r²SCAN relaxation, 3 runs (spin-polarised): from 10 s (8 atoms, 250 k-points, 5 steps) to 70 s (32 atoms, 64 k-points, 4 steps) on 16 vCPUs (AMD EPYC), summing to 1.9 min.", "r²SCAN single point with band energies (8 atoms, 686 k-points, bands at 100 k-points, spin-polarised): 11 s on 16 vCPUs (AMD EPYC).", "r²SCAN single point with density of states (8 atoms, 128 k-points, 1,024-point k-mesh for the density of states, spin-polarised): 20 s on 4 vCPUs (AMD EPYC).", "r²SCAN+SOC single point with density of states (8 atoms, 128 k-points, 1,024-point k-mesh for the density of states): 38 s on 16 vCPUs (AMD EPYC).", "Together these used 1.7 vCPU-hours."]}}